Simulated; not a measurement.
{"formula": "Bi", "space_group": "C2/m", "property": "electron–phonon coupling and superconductivity", "method": {"name": "An attempt at harmonic phonons and their coupling to the electrons by linear response in PBEsol, with spin–orbit coupling", "program": "dft", "known_error": "In our tests on 11 heavy superconductors it gave 0.4 to 3.4 times the measured transition temperatures, and typically 0.8 times."}, "notes": ["The second relaxation and the linear response have no dispersion forces.", "The second relaxation has no spin–orbit coupling.", "It's in PBEsol since the DFT code's linear response in r²SCAN doesn't take spin–orbit coupling."], "caution": "The crystal's structure or ground state is in some doubt; see the notes after the results.", "structure": {"cell": {"a": 6.79, "b": 6.233, "c": 3.318, "beta": 109.23}, "sites": [["Bi", "4i", 0.2411, 0, 0.1223]], "relaxed_in": "r²SCAN+rVV10", "starting_structure": "a calculated one from the Materials Project"}, "values": {"electron_phonon_coupling_lambda": null, "superconducting_temperature_K": null}, "ground_state": {"method": "r²SCAN+rVV10", "program": "dft", "energy_above_hull_meV_per_atom": 66, "magnetic_order": "none"}, "notes_on_the_results": {"notes": ["No value is given. In PBEsol it has an imaginary harmonic phonon, of 2.1i meV at q = (0.4, 0, −0.4) in the reciprocal axes of the cell that is given. The crystal may distort, or be held by its atoms' own motion, or the functional may be wrong. A mode this small can also come from too few k-points. In that phonon, Bi has 100% of the atoms' mean square displacement. That displacement is 100% in the plane of a and c. Of the mean square motion between Bi and its nearest neighbours (Bi), 2% is along the bonds and the rest across them. The interpolated phonons have a larger imaginary one, of 3.2i meV at q = (0.56, 0, −0.5) in the reciprocal axes of the cell that is given, which may be a real instability or the interpolation's fault. There were 4 runs, in which the phonons' mesh, the k-points and the Fermi surface's mesh stood for supercells of the following widths. At 11, 33 and 88 Å, some phonons came out imaginary between the calculated wavevectors. At 12, 37 and 100 Å, a calculated phonon was imaginary, at 1.0i meV. At 14, 28 and 113 Å, some phonons came out imaginary between the calculated wavevectors. At 16, 31 and 94 Å, a calculated phonon was imaginary, at 2.1i meV. For the linear response, the crystal was first relaxed again in PBEsol, where its volume is 2.3% smaller and its cell's proportions change by 18%.", "The remaining notes are on the crystal's structure and ground state.", "Started from a learned potential's guess instead, DFT relaxes the crystal into another form, with space group Pm-3m and 33.80 Å³ per atom, which is 13 meV per atom lower.", "Another structure of this formula, a measured one (COD 9009658) in space group R-3m, lies 66 meV per atom below the crystal."]}, "run_times": {"this_property": ["PBEsol single point (2 atoms, 144 k-points): 10 s on 4 vCPUs (Intel Xeon).", "PBEsol relaxation, 2 runs (2 atoms, 13 steps): 96 s (1,500 k-points) and 1.7 min (1,440 k-points) on 4 vCPUs (Intel Xeon).", "PBEsol relaxation (2 atoms, 3,920 k-points, 11 steps): 27 s on 16 vCPUs (AMD EPYC).", "PBEsol+SOC DFPT electron–phonon coupling with its ground state, Boltzmann resistivity and Eliashberg equations, stopped early after an imaginary phonon, 4 runs (2 atoms): from 11 min (360 k-points, 45-point q-mesh) to 24 min (288 k-points, 36-point q-mesh) on 60 vCPUs (Intel Xeon), summing to 61 min.", "Together these used 61 vCPU-hours."]}}